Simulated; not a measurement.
{"formula": "ScPSe2S2", "space_group": "P-1", "property": "lattice thermal conductivity", "of": {"temperature_K": 300}, "method": {"name": "the phonons' Boltzmann equation with three-phonon, four-phonon and isotope scattering, and wave-like tunnelling between branches, on forces from r²SCAN+rVV10", "program": "The DFT code, phono3py 4.13 and FourPhonon 1.3, with our own scripts for the force constants", "known_error": "In our test of r²SCAN+rVV10 near 300 K on 14 crystals of layers or chains, and none of molecules, it was typically a factor of 1.4 from the measured value, and mostly too high."}, "notes": ["Se and S are ordered here on sites with like surroundings, over which a real sample may mix them at random. The conductivity is the ordered model's. Scattering by disorder is left out, so the disordered alloy's may be several times lower, above all where it mixes unlike masses.", "The conductivity is a mean over directions, for the perfect lattice as it is at 0 K, whether or not that survives to this temperature.", "The force constants were fitted to the forces in 142 randomly displaced supercells, with Born charges found by perturbation theory with r²SCAN.", "Across weak bonds the value is the least sure: in three layered crystals, other random supercells moved it by 11 to 24%, and the ratio of the best direction to the worst by up to 37%.", "The strongest bonds set the cubic forces' share, which says little of a loosely held atom.", "The carriers' medians are weighted by the heat that each mode carries, and that of the free path needn't be the product of the other two. These medians follow whichever modes still carry the heat, so more scattering can raise them.", "The carriers' speed along a direction is only its part that way, and the figures that name no direction are of the mean.", "Branches are counted from the lowest at each wavevector.", "The phonons' mesh has 729 wavevectors, and a listed mode's share of the heat is that of all its equivalent wavevectors together. The modes nearest Γ also stand for the longer waves that the mesh misses, so their shares, and those of the lowest frequencies, depend on the mesh.", "Tunnelling between branches is in the conductivity, and is left out of the shares of the heat and of the medians.", "An element's sites are numbered in the order in which the structure lists them.", "Wavevectors q are in the reciprocal axes of the conventional cell.", "The remaining notes are on the crystal's structure and ground state.", "The gap in r²SCAN+rVV10 is typically 20 to 30% too narrow, by our tests."], "caution": "The crystal's structure or ground state is in some doubt; see the notes after the results.", "structure": {"cell": {"a": 6.4, "b": 6.719, "c": 6.862, "alpha": 83.04, "beta": 89.08, "gamma": 79.59}, "sites": [["Sc", "2i", 0.2113, 0.187, 0.0672], ["P", "2i", 0.317, 0.7793, 0.81], ["Se", "2i", 0.0702, 0.0563, 0.736], ["Se", "2i", 0.1186, 0.5475, 0.7796], ["S", "2i", 0.4111, 0.7853, 0.0946], ["S", "2i", 0.422, 0.2499, 0.3587]], "relaxed_in": "r²SCAN+rVV10", "starting_structure": "a calculated one from the Open Quantum Materials Database"}, "values": {"conductivity_W_per_m_K": 2.1, "conductivity_by_axis_W_per_m_K": {"a": 3.2, "b": 2.2, "c": 0.81}, "principal_conductivities_W_per_m_K": [0.78, 2.2, 3.4], "isotopically_pure_conductivity_W_per_m_K": 2.1, "conductivity_in_100_nm_grains_W_per_m_K": 1.5, "conductivity_by_axis_within_one_100_nm_grain_W_per_m_K": {"a": 2.3, "b": 1.7, "c": 0.53}, "frequency_below_which_heat_is_carried_in_100_nm_grains_cm-1": {"50%": 41, "90%": 110}, "percent_of_heat_by_the_lowest_three_branches_in_100_nm_grains": 80, "lattice_thermal_diffusivity_mm2_per_s": 1.4, "isochoric_heat_capacity_MJ_per_m3_K": 1.52, "heat_carriers": {"median_free_path_nm": 31, "median_speed_km_per_s": 2.2, "median_lifetime_ps": 13, "percent_of_heat_capacity_that_carries_half_the_heat": 0.9}, "heat_carriers_along_the_best_direction": {"median_speed_km_per_s": 2.1, "median_lifetime_ps": 13, "percent_of_heat_capacity_that_carries_half_the_heat": 0.48}, "heat_carriers_along_the_worst_direction": {"median_speed_km_per_s": 1.2, "median_lifetime_ps": 25, "percent_of_heat_capacity_that_carries_half_the_heat": 0.18}, "frequency_below_which_heat_is_carried_cm-1": {"50%": 33, "90%": 87}, "percent_of_heat_by_frequency_cm-1": {"0 to 20": 18, "20 to 40": 42, "40 to 60": 22, "60 to 80": 6, "80 to 100": 3, "100 to 120": 3, "120 to 140": 1, "over 140": 4}, "percent_of_heat_by_branch": {"1": 25, "2": 32, "3": 29, "4": 2, "5": 2, "6": 1, "7 to 36": 9}, "modes_that_carry_the_most_heat": [{"branch": 3, "at": "q = (1/9, 0, 0)", "equivalent_wavevectors": 2, "frequency_cm-1": 30, "speed_km_per_s": 4.8, "lifetime_ps": 28, "percent_of_heat": 2.5}, {"branch": 2, "at": "q = (0, 1/9, 0)", "equivalent_wavevectors": 2, "frequency_cm-1": 14, "speed_km_per_s": 3.1, "lifetime_ps": 64, "percent_of_heat": 2.2}, {"branch": 3, "at": "q = (1/9, 0, 1/9)", "equivalent_wavevectors": 2, "frequency_cm-1": 29, "speed_km_per_s": 4.5, "lifetime_ps": 27, "percent_of_heat": 1.8}, {"branch": 2, "at": "q = (1/9, 1/9, 1/9)", "equivalent_wavevectors": 2, "frequency_cm-1": 22, "speed_km_per_s": 3.3, "lifetime_ps": 50, "percent_of_heat": 1.8}, {"branch": 3, "at": "q = (0, 0, 1/9)", "equivalent_wavevectors": 2, "frequency_cm-1": 14, "speed_km_per_s": 2.5, "lifetime_ps": 76, "percent_of_heat": 1.7}, {"branch": 3, "at": "q = (0, 1/9, 1/9)", "equivalent_wavevectors": 2, "frequency_cm-1": 24, "speed_km_per_s": 3.7, "lifetime_ps": 36, "percent_of_heat": 1.6}, {"branch": 3, "at": "q = (1/9, 0, −1/9)", "equivalent_wavevectors": 2, "frequency_cm-1": 33, "speed_km_per_s": 4.6, "lifetime_ps": 22, "percent_of_heat": 1.5}, {"branch": 2, "at": "q = (0, 1/9, 1/9)", "equivalent_wavevectors": 2, "frequency_cm-1": 16, "speed_km_per_s": 3.1, "lifetime_ps": 47, "percent_of_heat": 1.5}], "heat_capacity_weighted_anharmonic_linewidth_percent_of_frequency": 2.2, "cubic_forces_at_classical_thermal_displacements_percent_of_harmonic": 17, "four_phonon_percent_of_heat_carrying_phonons_scattering": 6, "tunnelling_percent_of_conductivity": 5}, "ground_state": {"method": "r²SCAN+rVV10", "program": "dft", "energy_above_hull_meV_per_atom": 10, "magnetic_order": "none"}, "notes_on_the_results": {"notes": ["The direction of the lowest principal value lies 2° from the normal to a and b.", "The conductivity would be 6% higher without four-phonon scattering, and 1% lower in the relaxation-time approximation.", "Our own correction for the longest sound waves, which phono3py's mesh samples poorly, gives 12% of the conductivity.", "The grains' walls are taken to scatter every phonon. The conductivity in grains includes 0.12 W/(m K) of tunnelling, which was calculated again with the walls' scattering added to the modes' widths. The values by axis within one grain include tunnelling.", "Tunnelling isn't calculated again for the mean values without four-phonon scattering and with one isotope of each element, but is held at 0.11 W/(m K).", "By the fitted force constants, the lowest optical mode at Γ is 78 cm⁻¹, with 78% of its kinetic energy on Se (45% on Se2 and 33% on Se1); and the lowest mode of the waves that double the cell, at q = (0, 0, 1/2), is 20 cm⁻¹, with 54% of its kinetic energy on Se (30% on Se2 and 25% on Se1), 18% on S (11% on S1), 17% on Sc and 10% on P. Under 40 cm⁻¹ the fit can be off by tens of cm⁻¹, and can hide a weak instability. A mode can be low because its atoms are heavy, so these shares needn't show which atom is held most loosely.", "A separate calculation of its harmonic spectrum, by frozen waves, found no imaginary mode at its own wavevectors.", "The remaining notes are on the crystal's structure and ground state.", "Another structure of this formula, one from OQMD in space group P-1 too but with its atoms arranged differently, lies 6 meV per atom below the crystal."]}, "run_times": {"this_property": ["Drawing of randomly displaced supercells: 2 s on 4 vCPUs (AMD EPYC).", "r²SCAN+rVV10 single point, 146 runs: from 8 s (36 atoms, 2×2×2 k-mesh) to 29 s (60 atoms, 12 k-points) on 16 vCPUs, summing to 33 min.", "r²SCAN DFPT permittivity and Born charges with their ground state (12 atoms, 60 k-points, further k-points of its own for the field's response): 59 s on 16 vCPUs (AMD EPYC).", "phono3py and FourPhonon, phonon Boltzmann transport with three-phonon scattering and randomly sampled four-phonon processes, after a fit of force constants to given forces (12 atoms, 729 three-phonon q-points): 8.4 min on 16 vCPUs (Intel Xeon).", "Together these used 11 vCPU-hours."]}}